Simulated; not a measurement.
{"step": "Rh(MeCp)(chd)* → Rh(cyclo[CH2CHCHCHCHCH])(MeCp)* + H*", "covered_by": "NH*, 9 in the cell, or 5.7 a nm²", "abbreviations": {"MeCp": "methylcyclopentadienyl, C6H7", "chd": "1,3-cyclohexadiene, C6H8"}, "face": "Rh(111)", "about": "Part of a network of reactions for the thermal atomic layer deposition of Rh on itself. The slab was cut from the crystal at rev-vdW-DF2's lattice (a = 3.811 Å), and is 6.6 Å thick, with its lowest 50% of atoms held. In rev-vdW-DF2's tests of this slab with Cl, CO and an adatom, a finer k-mesh than the energies' moved an energy of adsorption by up to 0.01 eV (0.6%), a wider cell (where the site was the same) by 0.04 eV (2.1%), and more held layers by 0.06 eV (3.0%), where the percentages are of those energies' mean size. The clean slab has no moment in rev-vdW-DF2, but r²SCAN+rVV10 has a magnetic state that is 3 meV an atom lower, which isn't used.", "method": "Plane-wave PAW DFT in our DFT code. rev-vdW-DF2 made the structures and vibrations, from starts that learned potentials proposed, and r²SCAN+rVV10, optB88-vdW and RPBE are single points on those structures. optB88-vdW is close kin to rev-vdW-DF2, so their agreement shows little. RPBE has no dispersion, so it binds large fragments too weakly, to the slab and to each other. A star marks what is adsorbed. Energies are electronic, with no zero-point energy unless they say so. PET-MAD ran with D3 dispersion. The slab is Rh100, with its lowest 50 atoms held, in a cell of 1.57 nm² by 27.5 Å, with a dipole correction. Its k-mesh is 2×2 shifted for structures and 3×3 for energies, which are extrapolated from a Gaussian smearing of 0.2 eV. Each energy had a search for lower electronic states. rev-vdW-DF2's also tested for a magnet, and the other methods have spin only where it found one. In a bond or a structure the slab's atoms are marked (s) and the layer's (l), and z is from the slab's highest atom under the layer alone. Atoms count as bonded within 1.22 times the sum of their covalent radii plus 0.1 Å, and hollows of different stacking aren't told apart. Wavenumbers are with the slab held still, so by the reduced mass the stretch of a bond to one of its atoms is too low, by up to about half where that atom is much the lighter. The layer is held still too, so the stretch of a heavy atom's bond to one of its light atoms can be several times too low. The layer's copies are spectators, and whatever the equation names is added to them. Every structure has that same count, which stay whole on the slab but are arranged anew, and its energy is taken against the layer alone, as its own search arranged it, which needn't be the lowest way. What is added can squeeze the spectators into the rest of a small cell, which can cost more than on a wide face at this coverage. Only a metal atom that is added, bare or in a complex, may bond to spectators, and not if one of its ligands is their like. Any other bond to one counts as another species, and so as another step. Whether such a layer would form, or last at a process's temperature, isn't tested here. Each reactant and product is at its lowest found, in a cell of its own with the whole layer. But Rh(MeCp)(chd)* was sought by landing the free molecule, so a lower form may lie behind a barrier. A path may pass through such a form, and the values still count from the given one.", "the_layer_alone_in_rev-vdW-DF2": {"copies_by_their_bonds": {"N to 3 Rh": 9}}, "search": "The learned potential PET-MAD began 18 scans and 40 guesses with the bonds half made, tried tops in 112 further arrangements of the spectators, and refined the lowest. Another search began from a low pose of Rh(MeCp)(chd)* that DFT had relaxed. DFT tried only the lowest few paths, and a lower one may exist. Moves between sites, of the spectators too, are taken to be faster than the step.", "known_errors": ["Against 15 barriers of small molecules on Ru, Rh, Ir and NiAl, derived from measurements (three are those of functionals that match molecular beams, one of them RPBE), the mean absolute error was 0.41 eV (46% of the mean size) in rev-vdW-DF2, 0.50 (55%) in r²SCAN+rVV10, 0.35 (39%) in optB88-vdW and 0.16 (18%) in RPBE. On average rev-vdW-DF2 put the 7 from the gas 0.56 eV (77%) too low, the 5 splittings on the surface 0.29 eV (31%) too low and the 3 recombinations 0.28 eV (22%) too high. In rev-vdW-DF2, 29 differences between them of over 0.2 eV (0.87 on average) were 58% off, and 86% had the right sign. So rev-vdW-DF2 missed our pass mark (0.2 eV and 25%, with differences under 50% off and 85% right in sign). RPBE met it. Trends between faces are barely tested. No measured case had a halogen, a precursor or a large ligand, or was on Mo or a silicide.", "In all 26 whole reactions that were checked against tabulated enthalpies (of metal halides, carbonyls and RuO₄), all four methods put the way from the gaseous precursor to the film too far uphill, by a mean 1.6 to 1.9 eV a molecule (47% to 57% of the mean size). Their spread doesn't show this error, and how it's shared among the steps is unknown.", "That check is of clean faces. Among spectators only two values were checked, water's binding among O on Ru and CO's barrier to burning among O on Rh (with 0.44 of a layer, against the measured 0.5), and the mean absolute error was 0.18 eV (20% of the mean size) in rev-vdW-DF2, 0.33 (37%) in r²SCAN+rVV10, 0.18 (21%) in optB88-vdW and 0.27 (30%) in RPBE. These are too few for a pass.", "A lower arrangement may exist. A fragment that is no step's reactant has seldom had such a start.", "Of 161 random states and tops on covered faces, a search twice as long from another seed found one lower by over 0.1 eV for 29 (18%), by 1.12 eV at most, and only a higher one for 25. It found one for 1 of the 2 that had none.", "In 14 random cases with no spin in the narrower cells, VASP's r²SCAN+rVV10 gave the saddles' heights over their two ends within 0.008 eV of this program's on average (1.0% of their mean size), and 0.04 eV at worst."], "outcome": "The top is a saddle that was converged on DFT's forces, with a negative curvature along its mode. DFT relaxations from its two sides gave the structures before and after it. Those could stop at 0.05 eV/Å, so either may be a shelf and no true minimum.", "top_above_the_reactants_eV": {"covered": {"rev-vdW-DF2": 1.3, "r²SCAN+rVV10": 1.25, "optB88-vdW": 1.43, "RPBE": 1.81, "range": "0.56 eV, 39% of their mean size (0.18 eV without RPBE)"}, "clean": {"rev-vdW-DF2": 0.72, "r²SCAN+rVV10": 0.77, "optB88-vdW": 0.74, "RPBE": 0.61}}, "top_above_the_free_molecule_eV": {"covered": {"rev-vdW-DF2": 0.37, "r²SCAN+rVV10": 0.1, "optB88-vdW": 0.3, "RPBE": 2.19, "range": "2.09 eV, 282% of their mean size (0.27 eV without RPBE)", "signs": "agree"}, "clean": {"rev-vdW-DF2": -0.63, "r²SCAN+rVV10": -0.96, "optB88-vdW": -0.63, "RPBE": 1.12}}, "rise_of_the_top_from_the_clean_face_eV": {"rev-vdW-DF2": 1.0, "r²SCAN+rVV10": 1.06, "optB88-vdW": 0.93, "RPBE": 1.07, "range": "0.14 eV, 14% of their mean size (0.13 eV without RPBE)", "signs": "agree"}, "rates": {"about": "By transition-state theory, at kT/h over the highest in free energy of the top and the two sides, with no tunnelling, diffusion or count of equivalent paths. Where two fragments meet, a constant is per site, and is to be multiplied by both coverages. The adsorbate's atoms vibrate harmonically on a rigid slab, with imaginary modes and those under 50 cm⁻¹ raised to that, which understates the entropy of what is loosely bound. They leave out the layer's own vibrations and the entropy of its arrangements. The products apart have no energy here, so no rise to them is counted.", "°C": [200, 300, 400], "forward": {"rev-vdW-DF2_zero_point_change_to_the_top_eV": -0.17, "rev-vdW-DF2_prefactor_over_the_top_at_300_°C_per_s": "1.7e+12", "log10_rate_constant_per_s": {"rev-vdW-DF2": [0.1, 2.3, 3.8], "r²SCAN+rVV10": [0.7, 2.8, 4.2], "optB88-vdW": [-1.3, 1.1, 2.8], "RPBE": [-5.3, -2.2, 0.0], "range": [6.0, 5.0, 4.2], "range_without_RPBE": [2.0, 1.7, 1.4]}}, "from_the_gas": {"about": "Of an ideal gas that is trapped at every collision, and then either leaves or takes this step, on 15 sites a nm². It assumes a free way to where the path begins, which may be a ready hole in the layer, so the real chance may be orders of magnitude lower.", "collisions_per_site_and_s_at_10_Pa": [5000.0, 4500.0, 4200.0], "log10_chance_per_collision_if_the_way_in_is_free": {"rev-vdW-DF2": [-8.5, -7.9, -7.4], "r²SCAN+rVV10": [-5.6, -5.4, -5.3], "optB88-vdW": [-7.7, -7.2, -6.8], "RPBE": [-27.8, -23.8, -20.9], "range": [22.2, 18.4, 15.6], "range_without_RPBE": [2.9, 2.5, 2.1]}}}, "in_rev-vdW-DF2": {"apart": {"Rh(MeCp)(chd)*": "no bond to the slab"}, "along_the_path": {"before": {"eV_against_the_top_on_the_structures_mesh": -1.32, "parting_C24–H25_Å": 1.11, "bonded": "no bond to the slab"}, "top": {"eV_against_the_top_on_the_structures_mesh": 0.0, "parting_C24–H25_Å": 1.66, "bonded": "C to 1 Rh; H to 2 Rh"}, "after": {"eV_against_the_top_on_the_structures_mesh": -0.38, "parting_C24–H25_Å": 2.39, "bonded": "C to 1 Rh; H to 3 Rh"}}, "at_the_top": {"bonds_to_the_slab_Å": {"C24–Rh(s)": [2.41], "H25–Rh(s)": [1.65, 1.96]}, "own_bonds_Å": {"Rh1–C6": 2.21, "C2–C6": 1.5, "Rh1–C7": 2.26, "C6–C7": 1.44, "Rh1–C9": 2.27, "C7–C9": 1.42, "Rh1–C11": 2.26, "C9–C11": 1.44, "Rh1–C13": 2.24, "C6–C13": 1.44, "C11–C13": 1.43, "Rh1–C15": 2.1, "Rh1–C17": 2.1, "C15–C17": 1.43, "Rh1–C19": 2.15, "C17–C19": 1.43, "C19–C21": 1.51, "C21–C24": 1.54, "Rh1–C27": 2.22, "C15–C27": 1.44, "C24–C27": 1.5}, "bader_charge_e": -0.03, "bader_charges_e": {"Rh1": 0.44, "C2": 0.05, "C6": -0.08, "C7": -0.09, "C9": -0.1, "C11": -0.12, "C13": -0.13, "C15": -0.1, "C17": -0.1, "C19": -0.08, "C21": 0.04, "C24": -0.09, "C27": -0.09}, "work_function_eV": {"the_layer_alone": 3.68, "with_it": 3.29}, "wavenumbers_cm-1": "866i 25 38 41 63 75 103 123 137 148 172 217 247 294 301 331 345 357 380 399 456 499 539 566 575 599 618 625 773 786 811 820 833 842 847 872 881 902 902 920 933 959 985 1005 1011 1017 1021 1029 1040 1044 1093 1123 1182 1217 1227 1234 1263 1297 1325 1342 1356 1368 1389 1401 1402 1425 1436 1445 1458 1709 2864 2896 2935 2988 2991 3018 3023 3026 3067 3078 3084 3107 3126 3145", "to_the_nearest_spectators_Å": ["H22–H(l) 2.16", "H26–N(l) 2.48", "Rh1–H(l) 2.65"], "structure_Å": "Rh1 0.00 0.00 4.35; C2 -2.76 -0.27 6.15; H3 -3.28 0.50 5.55; H4 -2.31 0.22 7.03; H5 -3.52 -0.98 6.51; C6 -1.72 -0.98 5.34; C7 -0.54 -1.62 5.83; H8 -0.20 -1.60 6.86; C9 0.13 -2.24 4.73; H10 1.06 -2.79 4.78; C11 -0.66 -2.01 3.55; H12 -0.44 -2.38 2.55; C13 -1.81 -1.25 3.92; H14 -2.62 -0.97 3.26; C15 1.77 1.12 4.55; H16 2.64 0.68 5.04; C17 0.71 1.73 5.29; H18 0.72 1.78 6.39; C19 -0.40 2.11 4.48; H20 -1.33 2.37 5.00; C21 -0.19 2.82 3.16; H22 -0.04 3.91 3.35; H23 -1.12 2.77 2.58; C24 1.02 2.24 2.40; H25 0.05 2.38 1.07; H26 1.82 2.98 2.30; C27 1.55 1.03 3.13; H28 2.30 0.46 2.58; Rh(s) 1.25 1.96 0.03; Rh(s) -1.47 1.99 -0.12; H(l) 1.17 5.21 2.13; N(l) 3.98 3.45 1.16; H(l) -1.39 0.44 2.13"}}, "notes": ["Rh(MeCp)(chd)* is bound differently on the clean face (C to 1 Rh (×4)), so the two faces' values are of unlike states.", "In RPBE the reactant lies above the free molecule at this structure, so barriers and rates from that state mean little there."], "run_times": ["a search for a fragment's layers with the learned potential PET-MAD (162 atoms): 2,649 s on 16 vCPUs (AMD EPYC).", "anneals by molecular dynamics, and relaxations with a learned potential, and not DFT (118 atoms): 111 s on one shared H100.", "relaxations with a learned potential, and not DFT (118 atoms): 1 s on one shared H100.", "rev-vdW-DF2 relaxation of a slab in our DFT code, 4 runs (118 atoms): 83 to 121 s each on 16 vCPUs (AMD EPYC).", "rev-vdW-DF2 single point on a slab in our DFT code, with a search for lower electronic states, 4 runs (118 to 146 atoms): 78 to 1,519 s each on 16 vCPUs (AMD EPYC, Intel Xeon).", "a search for a fragment's poses with the learned potential PET-MAD (128 atoms): 1,132 s on 16 vCPUs (AMD EPYC).", "a search for a step's saddles with the learned potential PET-MAD, 4 runs (128 to 146 atoms): 1,724 to 3,828 s each on 16 vCPUs (AMD EPYC, Intel Xeon).", "a search for a fragment's poses among spectators with the learned potential PET-MAD (146 atoms): 641 s on 16 vCPUs (Intel Xeon).", "rev-vdW-DF2 search for a saddle and its ends in our DFT code, with the learned potential PET-MAD choosing the steps, 3 runs (146 atoms): 2,427 to 7,420 s each on 16 vCPUs (AMD EPYC, Intel Xeon).", "r²SCAN+rVV10 single point on a slab in our DFT code, with a search for lower electronic states, 2 runs (118 to 146 atoms): 411 to 725 s each on 16 vCPUs (AMD EPYC, Intel Xeon).", "optB88-vdW single point on a slab in our DFT code, with a search for lower electronic states, 2 runs (118 to 146 atoms): 148 to 200 s each on 16 vCPUs (AMD EPYC, Intel Xeon).", "RPBE single point on a slab in our DFT code, with a search for lower electronic states, 2 runs (118 to 146 atoms): 116 to 158 s each on 16 vCPUs (AMD EPYC, Intel Xeon).", "rev-vdW-DF2 force constants of an adsorbate by finite differences in our DFT code, 5 runs (146 atoms): 1,399 to 6,008 s each on 16 vCPUs (AMD EPYC, Intel Xeon)."]}